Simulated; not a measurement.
{"formula": "Na2MoO4", "space_group": "Fd-3m", "property": "relaxed structure and ground state", "method": {"name": "revPBE", "program": "dft", "in_general": "The crystal is relaxed with density functional theory in a plane-wave PAW code, using revPBE, a GGA functional, with spin. DFT starts from a learned potential's guess (PET-MAD or PET-OMat) where that lies near the starting structure, and from the starting structure too where the guess goes far. A few collinear magnetic orders are tried wherever a moment survives, and the relaxation keeps the starting symmetry unless such an order lowers it. All this is at 0 K, for perfectly ordered crystals, without zero-point energy, spin–orbit coupling, a Hubbard U or long-range dispersion forces."}, "structure": {"origin_choice": 2, "cell": {"a": 9.37}, "sites": [["Na", "16c", 0, 0, 0], ["Mo", "8b", 0.375, 0.375, 0.375], ["O", "32e", 0.2647, 0.2647, 0.2647]], "relaxed_in": "revPBE", "starting_structure": "a measured one from the Crystallography Open Database", "before_relaxation": {"space_group": "Fd-3m", "origin_choice": 2, "cell": {"a": 9.109}, "sites": [["Na", "16c", 0, 0, 0], ["Mo", "8b", 0.375, 0.375, 0.375], ["O", "32e", 0.2627, 0.2627, 0.2627]]}}, "values": {"volume_Å3_per_atom": 14.69, "density_g_per_cm3": 3.33, "formation_energy_eV_per_atom": -1.985, "band_gap_eV": 4.33, "least_direct_gap_eV": 4.35, "magnetic_order": "none"}, "measured": ["Measured at 298 K: a = 9.109 Å (Fortes, Acta Crystallographica E, 2015; COD 2240655). The relaxed volume is 8.8% larger. In the measured cell, the relaxed fractional coordinates put every atom within 0.04 Å of its measured place."], "notes_on_the_results": {"notes": ["Relaxed Na₂MoO₄: space group Fd-3m, 14 atoms in the primitive cell, 14.69 Å³ per atom, 3.33 g/cm³", "Neighbours: Na has 6 O at 2.49 Å [NaO₆ octahedron, angles 84 to 96°]. Mo has 4 O at 1.79 Å [MoO₄ tetrahedron]. O has 1 Mo at 1.79 Å and 3 Na at 2.49 Å. The shortest Na–Na distance is 3.31 Å and Na–Mo 3.88 Å.", "Formation energy: −1.985 eV per atom, from bcc Na (space group Im-3m), bcc Mo (space group Im-3m) and O₂ molecules.", "Magnetism: no moments survive from a start with parallel spins.", "Band gap (revPBE): 4.33 eV, indirect, from Γ to a point near k = (0.48, 0, 0). The least direct gap is 4.35 eV, at Γ. Here k is in the reciprocal axes of the conventional cell."]}, "run_times": {"this_calculation": ["revPBE single point, 2 runs (14 atoms): 2 s (6×6×6 k-mesh) and 3 s (4×4×4 k-mesh, spin-polarised) on 4 vCPUs (AMD EPYC).", "revPBE relaxation (14 atoms, 4×4×4 k-mesh, 8 steps): 9 s on 4 vCPUs (AMD EPYC).", "revPBE single point with band energies, 2 runs (14 atoms, 4×4×4 k-mesh): 3 s (bands at 33 k-points) and 4 s (bands at 8 k-points) on 4 vCPUs.", "Together these used 84 vCPU-seconds."]}}